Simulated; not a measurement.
{"step": "SiCl(CH3)3* → SiCl(CH3)2* + CH3*", "face": "Mo(110)", "about": "Part of a network of reactions for the thermal atomic layer deposition of Mo on itself. The slab was cut from the crystal at rev-vdW-DF2's lattice (a = 3.149 Å), and is 6.7 Å thick, with its lowest 50% of atoms held. In rev-vdW-DF2's tests of this slab with Cl, CO and an adatom, a finer k-mesh than the energies' moved an energy of adsorption by up to 0.03 eV (1.5%), a wider cell (where the site was the same) by 0.02 eV (0.8%), and more held layers by 0.02 eV (0.9%), where the percentages are of those energies' mean size. ", "method": "Plane-wave PAW DFT in our DFT code. rev-vdW-DF2 made the structures and vibrations, from starts that learned potentials proposed, and r²SCAN+rVV10, optB88-vdW and RPBE are single points on those structures. optB88-vdW is close kin to rev-vdW-DF2, so their agreement shows little, and RPBE has no dispersion, so it binds large fragments too weakly. A star marks what is adsorbed. Each fragment is alone in its cell on a clean face, where a film that grows is crowded and rough. Energies are electronic, with no zero-point energy unless they say so. The slab is Mo64, with its lowest 32 atoms held, in a cell of 1.12 nm² by 25 Å, with a dipole correction. Its k-mesh is 2×2 shifted for structures and 3×3 for energies, which are extrapolated from a Gaussian smearing of 0.2 eV. Each energy had a search for lower electronic states. rev-vdW-DF2's also tested for a magnet, and the other methods have spin only where it found one. Wavenumbers are with the slab held still, so by the reduced mass the stretch of a bond to one of its atoms is too low, by up to about half where that atom is much the lighter. Reactants and products are each at their lowest found, and apart, from runs that aren't among those timed here. For a metal complex that any cycle doses, a whole silane, H2, O2, O3 and N2O, that is only among the forms in which it lands from the gas. Free molecules and solids were relaxed in rev-vdW-DF2 too, in cells and meshes of their own, and each method has one cutoff for them and the slab. Atoms count as bonded within 1.22 times the sum of their covalent radii plus 0.1 Å, and hollows of different stacking aren't told apart.", "search": "The learned potential PET-MAD began 36 scans and 80 guesses with the bonds half made, and refined the lowest, which it also tried at 24 other places. Another learned potential climbed from 32 copies of the lowest tops. DFT tried 2 of the lowest paths, and a lower one may exist. Moves between sites and conformers are taken to be faster than the step. One calculator jumped between all these structures, which is the likely cause of any warning on its trajectory's energy.", "known_errors": ["Against 15 barriers of small molecules on Ru, Rh, Ir and NiAl, derived from measurements (three are those of functionals that match molecular beams, one of them RPBE), the mean absolute error was 0.41 eV (46% of the mean size) in rev-vdW-DF2, 0.50 (55%) in r²SCAN+rVV10, 0.35 (39%) in optB88-vdW and 0.16 (18%) in RPBE. On average rev-vdW-DF2 put the 7 from the gas 0.56 eV (77%) too low, the 5 splittings on the surface 0.29 eV (31%) too low and the 3 recombinations 0.28 eV (22%) too high. In rev-vdW-DF2, 29 differences between them of over 0.2 eV (0.87 on average) were 58% off, and 86% had the right sign. So rev-vdW-DF2 missed our pass mark (0.2 eV and 25%, with differences under 50% off and 85% right in sign). RPBE met it. Trends between faces are barely tested. No measured case had a halogen, a precursor or a large ligand, or was on Mo or a silicide.", "A random 162 steps were searched again on PET-MAD alone, about three times as hard and from another seed. In rev-vdW-DF2 its top was over 0.1 eV lower (about 14% of a typical barrier) in 24, and that much higher in 11. Only 10 of the lower ones were converged saddles that lead to the products, and those were at most 0.5 eV lower.", "As a test of the program alone, VASP made r²SCAN+rVV10 single points on the same structures for 1099 steps of smaller fragments without spin. Its barriers differed from our DFT code's by a mean 0.004 eV (0.6% of their mean size), and by at most 0.03."], "outcome": "On the lowest proposed path DFT couldn't converge this step's saddle, so the barrier is only an estimate, which may be too high or too low. The top is no stationary point: DFT relaxed it with its reacting coordinates held where PET-MAD's path was highest, and with springs on any other bond within the adsorbate that was about to part. Its distances from the slab were held too, as a first relaxation slid away from that point or was otherwise unsound. ", "in_rev-vdW-DF2": {"apart": {"SiCl(CH3)3*": "Cl to 1 Mo", "CH3*": "C to 3 Mo"}, "at_the_top": {"bonds_to_the_slab_Å": {"Cl14–Mo(s)": [2.55, 2.67]}, "own_bonds_Å": {"C1–Si5": 1.86, "Si5–C6": 1.96, "Si5–C10": 1.86, "Si5–Cl14": 2.18}, "bader_charge_e": -0.16, "bader_charges_e": {"C1": -0.72, "Si5": 2.68, "C6": -0.73, "C10": -0.79, "Cl14": -0.78}, "work_function_eV": {"clean": 4.84, "with_it": 3.6}, "d_band_centre_of_the_bonded_atoms_when_clean_eV": -0.21, "largest_move_of_a_slab_atom_Å": 0.08, "wavenumbers_cm-1": "21 42 61 73 90 129 144 172 178 180 206 216 229 246 372 533 651 669 688 717 750 809 826 841 1166 1235 1248 1357 1369 1373 1392 1406 1409 2784 2827 2932 2942 2945 2981 3005 3015 3025"}}, "notes": ["SiCl(CH3)2* has no energy, as it relaxed to Si(CH3)2* + Cl*.", "SiCl(CH3)3* is taken as it lands from the gas, with no full bond from its Si to the slab. A form with one may be much lower, and may be the one in which it lands on another face.", "Past the top further bonds part, to give Si(CH3)2* + CH3* + Cl*, so the path doesn't end at the equation's products, and any backward rate follows only from detailed balance.", "In RPBE the reactant lies above the free molecule at this structure, so that method's rates here mean little."], "run_times": ["a search for a fragment's poses with the learned potential PET-MAD (78 atoms): 792 s on 16 vCPUs (Intel Xeon).", "a search for a step's saddles with the learned potential PET-MAD (78 atoms): 2,514 s on 16 vCPUs (AMD EPYC).", "rev-vdW-DF2 search for a saddle and its ends in our DFT code, with the learned potential PET-MAD choosing the steps, 3 runs (78 atoms): 809 to 4,285 s each on 16 vCPUs (AMD EPYC, Intel Xeon).", "rev-vdW-DF2 relaxation of a slab in our DFT code (64 atoms): 29 s on 16 vCPUs (AMD EPYC).", "rev-vdW-DF2 single point on a slab in our DFT code, with a search for lower electronic states, 3 runs (64 to 78 atoms): 20 to 1,010 s each on 16 vCPUs (AMD EPYC, Intel Xeon).", "r²SCAN+rVV10 single point on a slab in our DFT code, with a search for lower electronic states, 2 runs (64 to 78 atoms): 166 to 175 s each on 16 vCPUs (AMD EPYC).", "optB88-vdW single point on a slab in our DFT code, with a search for lower electronic states, 2 runs (64 to 78 atoms): 41 to 123 s each on 16 vCPUs (AMD EPYC, Intel Xeon).", "RPBE single point on a slab in our DFT code, with a search for lower electronic states, 2 runs (64 to 78 atoms): 45 to 62 s each on 16 vCPUs (AMD EPYC, Intel Xeon).", "searches for saddles and their ends with a learned potential, and not DFT (78 atoms): 26 s on one shared H100.", "rev-vdW-DF2 relaxation of a held top in our DFT code, with the learned potential PET-MAD choosing the steps (78 atoms): 190 s on 16 vCPUs (Intel Xeon).", "rev-vdW-DF2 force constants of an adsorbate by finite differences in our DFT code, 3 runs (78 atoms): 383 to 1,524 s each on 16 vCPUs (AMD EPYC, Intel Xeon)."]}